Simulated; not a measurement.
{"formula": "TmAl2", "space_group": "Fd-3m", "property": "surface energy and work function", "of": {"face": "(1 0 0)", "termination": "half a plane of Tm, with 2 Al at 0.97 Å beneath it as cut"}, "method": {"name": "r²SCAN on a slab", "program": "our DFT code", "known_error": "In our r²SCAN tests, work functions were 0.2 eV too low on average and up to 0.7 (37 faces of 16 crystals), and five elements' mean surface energies within 21% of measurement; compounds' are untested."}, "notes": ["The surface stress is rough: in our test on one face of a metal, it went from 0.8 to 1.9 N/m with the mesh and the thickness.", "The cut leaves half of one plane on each side, and a face that ends in a whole plane can have very different values.", "The cut breaks 33.2 Tm–Al (3.22 Å), 13.3 Al–Al (2.74 Å) and 6.6 Tm–Tm (3.36 Å) bonds per nm², for the two new faces together.", "The slab is bare and stoichiometric. A learned potential (PET-OMat) chose its cut and starting positions, from which r²SCAN relaxed it. A reconstruction may have been missed, and no other thickness was tried.", "The remaining notes are on the crystal's structure and ground state.", "Tm is calculated as trivalent, with its 4f electrons held in the core, so their moment and levels are left out. Its PAW file is pslibrary's, regenerated with an added f projector that was set by agreement with VASP."], "caution": "The crystal's structure or ground state is in some doubt; see the notes after the results.", "structure": {"origin_choice": 2, "cell": {"a": 7.756}, "sites": [["Tm", "8a", 0.125, 0.125, 0.125], ["Al", "16d", 0.5, 0.5, 0.5]], "relaxed_in": "r²SCAN", "starting_structure": "a calculated one from the Materials Project", "slab": {"atoms": 48, "thickness_A": 15.5, "surface_cell": {"a": 7.76, "b": 7.76, "gamma": 90.0}}}, "values": {"surface_energy_J_per_m2": 1.54, "work_function_eV": 3.41, "tensile_surface_stress_averaged_over_directions_N_per_m": 1.1, "outer_atoms_move_out_from_slab_middle_A": {"Tm": -0.11}}, "ground_state": {"method": "r²SCAN", "program": "our DFT code", "energy_above_hull_meV_per_atom": 0, "magnetic_order_without_4f_moments": "none"}, "notes_on_the_results": {"notes": ["Another cut of this face gives 1.63 J/m², as the mean of its two sides.", "Another cut of this face gives 1.57 J/m².", "The remaining notes are on the crystal's structure and ground state.", "Learned potentials relaxed some other structures of this formula and put them higher, and DFT didn't calculate them, so one may still be lower."]}, "run_times": {"this_property": ["The learned potential PET-OMat, first guess at the structure, which DFT may not use (6 atoms): 8 s on 4 vCPUs (AMD EPYC).", "The learned potential PET-OMat, screening and relaxations of candidate slabs, 3 runs (at most 112 atoms): from 28 s (1 face) to 75 s (7 faces) on 16 vCPUs, summing to 2.3 min.", "Our DFT code, r²SCAN relaxation in a fixed cell, 7 runs (cell with vacuum): from 9 s (18 atoms, 49 k-points, 4 steps) to 40 s (36 atoms, 28 k-points, 4 steps) on 16 vCPUs (AMD EPYC), summing to 3.4 min.", "Our DFT code, r²SCAN single point, 10 runs: from 13 s (18 atoms, 100 k-points, cell with vacuum) to 71 s (36 atoms, 60 k-points, cell with vacuum) on 16 vCPUs, summing to 5.5 min.", "Our DFT code, r²SCAN single point, 3 runs (6 atoms): from 34 s (1,500 k-points) to 67 s (1,680 k-points) on 4 vCPUs (AMD EPYC), summing to 2.3 min.", "Together these used 3.1 vCPU-hours.", "These runs were for 7 cuts of its faces together."]}}